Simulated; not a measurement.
{"formula": "NbRh5In4", "space_group": "P4/mmm", "property": "electric field gradients and quadrupole couplings", "method": {"name": "r²SCAN", "program": "dft", "known_error": "In our tests on 74 crystals, 83 quadrupole couplings of various elements lay typically 10% from the measured ones, and within 25% four times in five, though small ones can be far off."}, "notes": ["The gradients are for atoms at rest. Vzz is the tensor's principal value of largest size. A coupling is the size of eQVzz/h, for the isotope's tabulated quadrupole moment Q (Stone, IAEA, INDC(NDS)-0833, 2021). A site's number counts its element's sites in the structure's order.", "Spin–orbit coupling is left out, which can move the gradients at and beside In. In our tests it moved some heavy elements' by next to nothing, and Bi's in Bi₂Se₃ by over half."], "caution": "Some of these results are doubtful; see the notes after them.", "values": {"sites": {"Nb": {"Vzz_1e21_V_per_m2": 2.78, "asymmetry": 0.0, "isotope": "93Nb", "quadrupole_coupling_size_MHz": 21.5, "highest_NQR_line_MHz": 3.58}, "Rh1": {"Vzz_1e21_V_per_m2": 4.19, "asymmetry": 0.0}, "Rh2": {"Vzz_1e21_V_per_m2": -2.08, "asymmetry": 0.0}, "Rh3": {"Vzz_1e21_V_per_m2": 3.14, "asymmetry": 0.0}, "In1": {"Vzz_1e21_V_per_m2": -4.01, "asymmetry": 0.0, "Vzz_axis": "along c", "isotope": "115In", "quadrupole_coupling_size_MHz": 74.9, "highest_NQR_line_MHz": 12.5}, "In2": {"Vzz_1e21_V_per_m2": -2.49, "asymmetry": 0.0, "Vzz_axis": "along c", "isotope": "115In", "quadrupole_coupling_size_MHz": 46.5, "highest_NQR_line_MHz": 7.75}}}, "structure": {"cell": {"a": 3.062, "c": 17.421}, "sites": [["Nb", "1a", 0, 0, 0], ["Rh", "1d", 0.5, 0.5, 0.5], ["Rh", "2h", 0.5, 0.5, 0.0983], ["Rh", "2h", 0.5, 0.5, 0.3017], ["In", "2g", 0, 0, 0.2021], ["In", "2g", 0, 0, 0.401]], "relaxed_in": "r²SCAN", "starting_structure": "a calculated one from the Alexandria database"}, "ground_state": {"method": "r²SCAN", "program": "dft", "energy_above_hull_meV_per_atom": 39, "magnetic_order": "none"}, "notes_on_the_results": {"notes": ["By Löwdin's projections, In1's p orbital along the axis of Vzz holds 0.78 electrons, and the two across it 0.69 each on average; In2's p orbital along the axis of Vzz holds 0.72 electrons, and the two across it 0.69 each on average. These counts move charge from anions to cations, so they compare only between sites with like neighbours, and to about 0.03 electron. In our tests an imbalance of under 0.2 electron followed the gradient poorly.", "At Nb, Rh1, Rh2 and Rh3, a coarser mesh of k-points may change the gradient by up to a quarter, or by 0.04 × 10²¹ V/m² where it is small."]}, "run_times": {"this_property": ["r²SCAN single point with electric field gradients (10 atoms, 2,352 k-points): 17 s on 16 vCPUs (AMD EPYC).", "r²SCAN single point with electric field gradients (10 atoms, 1,156 k-points): 33 s on 4 vCPUs (AMD EPYC).", "r²SCAN single point (10 atoms, 512 k-points): 22 s on 4 vCPUs (AMD EPYC).", "Together these used 8.2 vCPU-minutes."]}}